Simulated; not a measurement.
{"formula": "Sr2MgZn4Ge3", "space_group": "P-4m2", "property": "electric field gradients and quadrupole couplings", "method": {"name": "r²SCAN", "program": "dft", "known_error": "In our tests on 74 crystals, 83 quadrupole couplings of various elements lay typically 10% from the measured ones, and within 25% four times in five, though small ones can be far off."}, "notes": ["The gradients are for atoms at rest. Vzz is the tensor's principal value of largest size. A coupling is the size of eQVzz/h, for the isotope's tabulated quadrupole moment Q (Stone, IAEA, INDC(NDS)-0833, 2021). A site's number counts its element's sites in the structure's order."], "caution": "Some of these results are doubtful; see the notes after them.", "values": {"sites": {"Sr": {"Vzz_1e21_V_per_m2": -3.11, "asymmetry": 0.86, "isotope": "87Sr", "quadrupole_coupling_size_MHz": 22.9, "highest_NQR_line_MHz": 3.58}, "Mg": {"Vzz_1e21_V_per_m2": -1.84, "asymmetry": 0.0, "isotope": "25Mg", "quadrupole_coupling_size_MHz": 8.87, "highest_NQR_line_MHz": 2.66}, "Zn1": {"Vzz_1e21_V_per_m2": -2.14, "asymmetry": 0.0, "Vzz_axis": "along c", "isotope": "67Zn", "quadrupole_coupling_size_MHz": 6.32, "highest_NQR_line_MHz": 1.9}, "Zn2": {"Vzz_1e21_V_per_m2": -2.63, "asymmetry": 0.0, "Vzz_axis": "along c", "isotope": "67Zn", "quadrupole_coupling_size_MHz": 7.75, "highest_NQR_line_MHz": 2.32}, "Zn3": {"Vzz_1e21_V_per_m2": -1.88, "asymmetry": 0.88, "Vzz_axis": "along c (towards a neighbouring Ge)", "isotope": "67Zn", "quadrupole_coupling_size_MHz": 5.56, "highest_NQR_line_MHz": 1.5}, "Ge1": {"Vzz_1e21_V_per_m2": -1.79, "asymmetry": 0.0, "isotope": "73Ge", "quadrupole_coupling_size_MHz": 8.46, "highest_NQR_line_MHz": 1.41}, "Ge2": {"Vzz_1e21_V_per_m2": 2.65, "asymmetry": 0.13, "isotope": "73Ge", "quadrupole_coupling_size_MHz": 12.5, "highest_NQR_line_MHz": 2.09}}}, "structure": {"cell": {"a": 4.301, "c": 11.121}, "sites": [["Sr", "2g", 0, 0.5, 0.2631], ["Mg", "1a", 0, 0, 0], ["Zn", "1c", 0.5, 0.5, 0.5], ["Zn", "1d", 0, 0, 0.5], ["Zn", "2g", 0, 0.5, 0.8572], ["Ge", "1b", 0.5, 0.5, 0], ["Ge", "2g", 0, 0.5, 0.6312]], "relaxed_in": "r²SCAN", "starting_structure": "a calculated one from the Alexandria database"}, "ground_state": {"method": "r²SCAN", "program": "dft", "energy_above_hull_meV_per_atom": 50, "magnetic_order": "none"}, "notes_on_the_results": {"notes": ["At Sr, Mg, Ge1 and Ge2, a coarser mesh of k-points may change the gradient by up to a quarter, or by 0.04 × 10²¹ V/m² where it is small.", "Where the asymmetry is near 1, Vzz's sign and axis say little."]}, "run_times": {"this_property": ["r²SCAN single point with electric field gradients, 2 runs (10 atoms): 21 s (968 k-points) and 25 s (1,960 k-points) on 16 vCPUs (AMD EPYC)."]}}